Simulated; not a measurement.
{"formula": "Sr3Ir3Ga8", "space_group": "Immm", "property": "Mössbauer parameters", "of": {"nucleus": "193Ir"}, "method": {"name": "r²SCAN", "program": "dft", "known_error": "These runs use's own PAW data, which differ from the ground state's."}, "notes": ["Spin–orbit coupling is left out, which can move the gradients at and beside Ir. In our tests it moved some heavy elements' by next to nothing, and Bi's in Bi₂Se₃ by over half.", "Where the asymmetry is near 1, the signs and Vzz's axis say little."], "caution": "Some of these results are doubtful; see the notes after them.", "values": {"sites": {"Ir1": {"isomer_shift_mm_per_s": -0.31, "quadrupole_splitting_mm_per_s": 1.31, "Vzz_1e21_V_per_m2": 8.4, "asymmetry": 0.25, "Vzz_axis": "along a"}, "Ir2": {"isomer_shift_mm_per_s": -0.35, "quadrupole_splitting_mm_per_s": 1.76, "Vzz_1e21_V_per_m2": 10.0, "asymmetry": 0.94, "Vzz_axis": "along b"}}, "mean_isomer_shift_mm_per_s": -0.33}, "structure": {"cell": {"a": 4.308, "b": 10.095, "c": 12.723}, "sites": [["Sr", "2a", 0, 0, 0], ["Sr", "4i", 0, 0, 0.3184], ["Ir", "2d", 0.5, 0, 0.5], ["Ir", "4h", 0, 0.2216, 0.5], ["Ga", "8l", 0, 0.2919, 0.1153], ["Ga", "8l", 0, 0.3507, 0.3307]], "relaxed_in": "r²SCAN", "starting_structure": "a calculated one from the Alexandria database"}, "ground_state": {"method": "r²SCAN", "program": "dft", "energy_above_hull_meV_per_atom": 118, "magnetic_order": "none"}, "notes_on_the_results": {"notes": ["The parameters are for atoms at rest. Velocities are for the γ ray of 73 keV. The splitting has the sign of eQVzz, for the ground level's tabulated quadrupole moment Q of +751 mb (Stone, IAEA, INDC(NDS)-0833, 2021). A site's number counts its element's sites in the structure's order.", "At Ir1, a coarser mesh of k-points changes the quadrupole splitting by 0.08 mm/s.", "By Löwdin's projections in the DFT code, Ir1's d orbitals hold 8.09 electrons, and dxy + dx²−y² − (dxz + dyz)/2 − dz² is −0.07, with z along the axis of Vzz; Ir2's d orbitals hold 8.10 electrons, and dxy + dx²−y² − (dxz + dyz)/2 − dz² is −0.12, with z along the axis of Vzz. These counts move charge from anions to cations, so they compare only between sites with like neighbours, and to about 0.03 electron. A positive imbalance makes Vzz more positive, but uneven p orbitals, which aren't counted, often outweigh it.", "The isomer shift is against Ir metal, from the density at the nucleus by a straight line that is fitted to the measured shifts of 7 sites. So few sites make the known error itself unsure, and five of them are complex ions, which we calculated in salts of our own choice."]}, "run_times": {"this_property": ["r²SCAN single point with electric field gradients (14 atoms, 675 k-points): 2.2 min on 4 vCPUs (Intel Xeon).", "r²SCAN single point with electric field gradients on a coarser k-mesh as a check (14 atoms, 324 k-points): 37 s on 4 vCPUs (Intel Xeon).", "r²SCAN single point (14 atoms, 324 k-points): 41 s on 16 vCPUs (Intel Xeon).", "Together these used 22 vCPU-minutes."]}}